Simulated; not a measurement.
{"series": "Ga on C's site in different crystals", "what_changes": "the host, in order of its band gap", "about": "These values are gathered from the members' own records, and the series may have further members that aren't given here. A pair of members is compared in the methods that have both. The methods disagree on it if two put it in opposite orders, each by more than any stated margin, and it's otherwise too close to tell if one is within that margin. Signs are counted likewise. A percentage is null where the mean size is within the margin. Agreement between methods doesn't show that they're right.", "quantities": [{"quantity": "the donor level, at which it stops being positive, in eV below the conduction-band bottom", "methods_and_checks": ["Each member is one guest atom in a supercell at one k-point, corrected for the cell's size, and usually by a larger cell in r²SCAN, which in narrow gaps has four. With VASP its structures were searched for in PBEsol and relaxed in r²SCAN, with rVV10 where that is named. The hybrids HSE06 and DD-RSH-CAM, in our DFT code, start mainly from those and from each other's, and r²SCAN's levels are set against HSE06's band edges, so the three aren't independent. Spin–orbit coupling is left out. Where an element has several sites, members may be on different ones. A value that isn't settled is left out, and the members' own records have further doubts. On 104 measured levels r²SCAN was 14% of the gap off on average, which passed our mark. It missed on 3d metals on a site and in Ge. On 105 measured levels HSE06 was 13% of the gap off on average, which passed our mark. It missed on 3d metals on a site, on interstitials and in Ge. On 98 measured levels DD-RSH-CAM was 16% of the gap off on average, which passed our mark. It missed on 3d metals on a site, on interstitials, in Ge, on single acceptors, on interstitial hydrogen and on 3d metals. The tests of the method as it's run here weren't blind: the calculation, and our rules for which values count, were refined after results on those cases had been seen, though nothing was fitted to them. In earlier blind tests against measurement, all three passed our mark on hydrogen and missed it on single donors, and r²SCAN passed it on 3d metals and missed it on single acceptors. A level in the gap is never negative, so the tally of signs says nothing here."], "members": [{"member": "SiC (F-43m)", "r²SCAN": 0.91, "HSE06": 1.05, "DD-RSH-CAM": 1.07}, {"member": "SiC (P6_3mc)", "r²SCAN": 1.82, "HSE06": 1.95, "DD-RSH-CAM": 1.96}, {"member": "C (Fd-3m)", "note": "None is counted, though there may be one, in r²SCAN.", "HSE06": 5.2, "DD-RSH-CAM": 5.26}, {"member": "Si2CN4 (Aea2)", "note": "None is counted, though there may be one, in r²SCAN. It isn't settled in HSE06 and DD-RSH-CAM."}], "agreement": {"margin": 0.05, "all methods": {"on_each_member's_sign": {"agree": 3, "disagree": 0}, "on_each_pair's_order": {"agree": 3, "disagree": 0}}, "DD-RSH-CAM against HSE06": {"on_each_member's_sign": {"agree": 3, "disagree": 0}, "on_each_pair's_order": {"agree": 3, "disagree": 0}, "mean_difference": 0.03, "mean_absolute_difference_as_percent_of_the_mean_size": 1.1, "mean_absolute_difference_in_changes_between_members_as_percent_of_their_mean_size": 1.2}, "r²SCAN against HSE06": {"on_each_member's_sign": {"agree": 2, "disagree": 0}, "on_each_pair's_order": {"agree": 1, "disagree": 0}, "mean_difference": -0.135, "mean_absolute_difference_as_percent_of_the_mean_size": 9.0, "mean_absolute_difference_in_changes_between_members_as_percent_of_their_mean_size": 1.1}}}, {"quantity": "the acceptor level, at which it turns negative, in eV above the valence-band top", "methods_and_checks": ["Each member is one guest atom in a supercell at one k-point, corrected for the cell's size, and usually by a larger cell in r²SCAN, which in narrow gaps has four. With VASP its structures were searched for in PBEsol and relaxed in r²SCAN, with rVV10 where that is named. The hybrids HSE06 and DD-RSH-CAM, in our DFT code, start mainly from those and from each other's, and r²SCAN's levels are set against HSE06's band edges, so the three aren't independent. Spin–orbit coupling is left out. Where an element has several sites, members may be on different ones. A value that isn't settled is left out, and the members' own records have further doubts. On 104 measured levels r²SCAN was 14% of the gap off on average, which passed our mark. It missed on 3d metals on a site and in Ge. On 105 measured levels HSE06 was 13% of the gap off on average, which passed our mark. It missed on 3d metals on a site, on interstitials and in Ge. On 98 measured levels DD-RSH-CAM was 16% of the gap off on average, which passed our mark. It missed on 3d metals on a site, on interstitials, in Ge, on single acceptors, on interstitial hydrogen and on 3d metals. The tests of the method as it's run here weren't blind: the calculation, and our rules for which values count, were refined after results on those cases had been seen, though nothing was fitted to them. In earlier blind tests against measurement, all three passed our mark on hydrogen and missed it on single donors, and r²SCAN passed it on 3d metals and missed it on single acceptors. A level in the gap is never negative, so the tally of signs says nothing here."], "members": [{"member": "SiC (F-43m)", "r²SCAN": 1.79, "HSE06": 1.65, "DD-RSH-CAM": 1.84}, {"member": "SiC (P6_3mc)", "r²SCAN": 1.8, "HSE06": 1.65, "DD-RSH-CAM": 1.84}, {"member": "C (Fd-3m)", "r²SCAN": 1.31, "HSE06": 1.02, "DD-RSH-CAM": 1.22}, {"member": "Si2CN4 (Aea2)", "note": "It rests on a trapped carrier's orbital in r²SCAN.", "r²SCAN": 2.15, "HSE06": 1.62, "DD-RSH-CAM": 2.73}], "agreement": {"margin": 0.05, "all methods": {"on_each_member's_sign": {"agree": 4, "disagree": 0}, "on_each_pair's_order": {"agree": 3, "disagree": 0, "too_close_to_tell": 3}}, "HSE06 against r²SCAN": {"on_each_member's_sign": {"agree": 4, "disagree": 0}, "on_each_pair's_order": {"agree": 3, "disagree": 0, "too_close_to_tell": 3}, "mean_difference": -0.278, "mean_absolute_difference_as_percent_of_the_mean_size": 15.7, "mean_absolute_difference_in_changes_between_members_as_percent_of_their_mean_size": 51.8}, "DD-RSH-CAM against r²SCAN": {"on_each_member's_sign": {"agree": 4, "disagree": 0}, "on_each_pair's_order": {"agree": 5, "disagree": 0, "too_close_to_tell": 1}, "mean_difference": 0.145, "mean_absolute_difference_as_percent_of_the_mean_size": 10.8, "mean_absolute_difference_in_changes_between_members_as_percent_of_their_mean_size": 79.8}}}, {"quantity": "formation energy from the elements at 0 K, with the Fermi level in mid-gap, in eV", "methods_and_checks": ["The guest comes from its element at 0 K, and any atom that it replaces returns to its own, so no compound limits their chemical potentials. The Fermi level is in the middle of HSE06's gap, and each method has its own lowest charge there. The elements have r²SCAN's structures and magnetic orders in each method, but for weak moments and moves worth under 0.05 eV, and any change that r²SCAN found in a larger supercell is added in each. Unless it's noted otherwise, the r²SCAN and rev-vdW-DF2 values are VASP's, shifted by our DFT code's difference from it on single points in r²SCAN. The HSE06 value comes from the same code and supercells as its levels, with no dispersion forces. The rev-vdW-DF2 value comes from single points in VASP on r²SCAN's structures and spins, at each charge within 0.5 eV of the lowest in r²SCAN. HSE06's and rev-vdW-DF2's formation energies haven't been checked against measurements."], "members": [{"member": "SiC (F-43m)", "r²SCAN": 6.37, "HSE06": 6.59, "rev-vdW-DF2": 6.26}, {"member": "SiC (P6_3mc)", "r²SCAN": 6.61, "HSE06": 6.7, "rev-vdW-DF2": 6.4}, {"member": "C (Fd-3m)", "r²SCAN": 7.29, "HSE06": 7.32, "rev-vdW-DF2": 7.24}, {"member": "Si2CN4 (Aea2)", "r²SCAN": 2.6, "HSE06": 2.75, "rev-vdW-DF2": 2.38}], "agreement": {"margin": 0.1, "all methods": {"on_each_member's_sign": {"agree": 4, "disagree": 0}, "on_each_pair's_order": {"agree": 6, "disagree": 0}}, "HSE06 against r²SCAN": {"on_each_member's_sign": {"agree": 4, "disagree": 0}, "on_each_pair's_order": {"agree": 6, "disagree": 0}, "mean_difference": 0.122, "mean_absolute_difference_as_percent_of_the_mean_size": 2.1, "mean_absolute_difference_in_changes_between_members_as_percent_of_their_mean_size": 4.4}, "rev-vdW-DF2 against r²SCAN": {"on_each_member's_sign": {"agree": 4, "disagree": 0}, "on_each_pair's_order": {"agree": 6, "disagree": 0}, "mean_difference": -0.148, "mean_absolute_difference_as_percent_of_the_mean_size": 2.6, "mean_absolute_difference_in_changes_between_members_as_percent_of_their_mean_size": 4.3}}}]}